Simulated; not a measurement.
{"formula": "Ca2GeO4", "space_group": "I4/mmm", "property": "point defect", "of": {"defect": "Al on Ge's site"}, "method": {"name": "r²SCAN supercell at one k-point, searched from several starting structures in PBEsol, relaxed in VASP, given its energies by single points in our DFT code, corrected for its size, and set against HSE06's band edges", "program": "VASP 6.6.1 for the supercells' structures, with our DFT code for their energies, our DFT code for the band edges and the permittivity, and pydefect 0.10.1 for the correction", "known_error": "Twenty-four acceptors' levels were 0.26 eV from measured ones on average, and mostly too deep, and localised holes were up to 0.8 eV too deep; formation energies were 0.5 eV off for Schottky and Frenkel pairs, nearly all in halides, and a like calculation of neutral oxygen vacancies was 0.8 eV off. All those tests but the oxygen vacancies' had VASP's energies for the supercells, and not our DFT code's. The cells weren't relaxed again in our DFT code, which would usually change the energies only slightly. A capture's relaxation and emission peak are more sensitive to that."}, "notes": ["Charges from +3 to −1 were calculated, in a supercell of 63 atoms whose images lie 9.8 Å apart. There, at one mean-value k-point, away from Γ, VASP relaxed 14 defect structures with PBEsol, and then, with r²SCAN, the best at each charge that the defect held. A relaxation stops, often at its first step in the second functional, once it is predicted to gain under 4 meV more in the first or 8 meV in the second, and that gain is counted. One that runs out of steps may have up to 50 meV left. The size correction (after Kumagai and Oba) uses a static permittivity of 12 to 25 by axis.", "The remaining notes are on the crystal's structure and ground state.", "A real form can lie above another if it is made at high pressure or temperature. DFT can also misrank two forms, as r²SCAN puts rutile above anatase, and hcp Co above bcc.", "The gap in r²SCAN is typically 20 to 30% too narrow, by our tests."], "caution": "Some of these results are doubtful; see the notes after them.", "values": {"host_band_gap_eV": 5.08, "stable_charges": [0, -1], "further_charges_may_be_stable": true, "transition_levels": [{"charges": "0/-1", "above_valence_band_eV": 1.06, "below_conduction_band_eV": 4.02, "kind": "hole localised at the defect"}], "formation_energy_with_fermi_level_at_valence_band_top_eV": {"+1": null, "0": 0.38, "-1": 1.45}, "formation_energy_with_fermi_level_in_mid_gap_eV": -1.1, "growth_for_these_energies": {"favours_the_defect": "most", "chemical_potentials_from_elements_at_0_K_eV": {"Al": -6.8, "Ge": -4.31}, "in_equilibrium_with": ["the phases into which the crystal would decompose, in its place", "O₂ gas at 1000 K and 1 bar", "solid CaO from the Materials Project", "solid Ca₅Ge₃O₁₁ from the Materials Project", "solid Ca₂Al₂O₅ from the Materials Project"]}, "unpaired_electrons": {"0": 1, "-1": 0}, "capture_of_a_carrier": {"charge_before": 0, "captures": "electron", "zero_phonon_line_eV": 4.02, "relaxation_energy_eV": 1.18, "mean_phonon_energy_meV": 55, "huang_rhys_factor": 21.6, "classical_barrier_to_nonradiative_capture_eV": 1.7, "emission_peak_if_radiative_eV": 2.84, "emission_width_at_300_K_eV": 0.68}}, "structure": {"cell": {"a": 3.73, "c": 11.706}, "sites": [["Ca", "4e", 0, 0, 0.3543], ["Ge", "2a", 0, 0, 0], ["O", "4c", 0, 0.5, 0], ["O", "4e", 0, 0, 0.1614]], "relaxed_in": "r²SCAN", "starting_structure": "a calculated one from the Materials Project"}, "ground_state": {"method": "r²SCAN", "program": "our DFT code", "energy_above_hull_meV_per_atom": 99, "magnetic_order": "none"}, "notes_on_the_results": {"notes": ["Aligned by the mean electrostatic potential, HSE06's valence-band top lies 0.77 eV below r²SCAN's, and its conduction-band bottom 0.31 eV above r²SCAN's, whose gap is 4.01 eV with the supercell's settings. Unless it is said below, a deep level stays put while those edges move, so its depth changes by that edge's shift.", "The formation energies and levels are from single points in our DFT code with r²SCAN, at the same k-point, on the structures that VASP relaxed: the perfect cell's and the defect's at charges of +2, +1, 0 and −1, and also as the trapped hole distorts it. The elements' energies are our DFT code's too, as the chemical potentials are. The structures, the spins, the orbitals that decide which states count and the relaxation that follows a capture are VASP's. So are r²SCAN's own gap and band edges above, and the energy by which the perfect crystal traps a carrier, which therefore compares only roughly with the energies here.", "At the level (0/−1) the hole is localised on a single O (one with 1 Al and 5 Ca neighbours). Its energy is taken from the orbital that it empties, in the distorted cell with that orbital filled, since r²SCAN would spread it out, and moves with the valence-band top from r²SCAN to HSE06. It isn't known whether the defect can turn positive, since no starting structure put a second hole into the first one's distortion.", "At a charge of −1, it has 6 O at 1.85 to 1.93 Å, where Ge had 6 O at 1.87 Å. At a charge of 0 the defect has the localised hole. 68% of its orbital is on one O, with 19% in all on two more O nearby. The first O's bond to Al, of 1.92 Å, lengthens by 0.01 Å, and its 5 bonds to Ca, of 2.22 to 2.59 Å, lengthen by between 0.08 and 0.16 Å.", "These energies put the crystal 66 meV per atom above its competing phases of other formulas, so it is taken as level with them, which narrows the chemical potentials' range or fixes them.", "At a charge of 0 the defect can capture an electron from the conduction-band bottom, which frees 4.02 eV. The atoms then move, by 3.1 amu^½ Å in mass-weighted distance, and give 1.18 eV to phonons, so the emission peaks at 2.84 eV. Of that relaxation, 0.44 eV is the correction for the cell's size, mostly for the ions' polarisation beyond it. The motion and its forces are only those within the cell. By the forces that set off that motion, the phonons' mean energy is 55 meV, and so the Huang–Rhys factor is 22. That makes the band 0.60 eV wide at half its height in the cold, and 0.68 eV at 300 K. The two states' parabolas cross 1.7 eV up, which is the classical barrier to capture without light. Any error in HSE06's gap passes into these energies. Stiff modes rule the phonons' mean energy, so the Huang–Rhys factor is a lower bound. In our tests in GaN, this method's emission peaks were 0.15 to 0.9 eV too low.", "A state at a charge of +2 isn't counted, since this method can't put a further, loosely held hole on the same footing as the trapped first one.", "By this method a hole also traps itself in the perfect crystal, by 0.52 eV, so no more than the rest of its depth binds it to the defect.", "O₂ is taken as no richer than at 1000 K and 1 bar, and all else is at 0 K. With the Fermi level less than 3.64 eV below the conduction-band bottom its energy is below zero, so it would form until it had pushed the Fermi level back. No growth is in equilibrium with so unstable a crystal. Its own atoms' chemical potentials are on average 0.07 eV higher than those that are used, and one element's may be many times that, which would shift the formation energies, but not the levels.", "Only the nearest neighbours are listed, so longer bonds may be left out. HSE06 often makes so wide a gap too narrow, by a few tenths of an eV or, in the widest, by over 2 eV, so levels may lie further from one edge or both than is given, and one just inside the true gap may be missed. The edges' error also passes into the formation energies of charged states, and of those with a shallow or localised carrier.", "With two or more holes, this defect may have a lower structure than the search found, since two O atoms can then bond, and not every pair was tried. So the values that this is likeliest to change aren't given, and the others are for the structures that were found.", "The remaining notes are on the crystal's structure and ground state.", "The crystal lies 99 meV per atom above another structure of this formula, a measured one (COD 2104154) in space group Pnma."]}, "run_times": {"this_property": ["Our DFT code, r²SCAN single point (7 atoms, 100 k-points): 5 s on 4 vCPUs (AMD EPYC).", "Our DFT code, HSE06 single point with band energies (7 atoms, 75 k-points, bands at 3 k-points): 16 s on 16 vCPUs (AMD EPYC).", "Our DFT code, r²SCAN single point with band energies (7 atoms, 243 k-points, bands at 4 k-points): 4 s on 4 vCPUs (AMD EPYC).", "Our DFT code, r²SCAN DFPT Γ-point phonons, permittivity and Born charges with their ground state (7 atoms, 100 k-points, further k-points of its own for the field's response): 20 s on 4 vCPUs (AMD EPYC).", "pydefect, finite-size charge corrections, 22 runs: 2 to 3 s each on 4 vCPUs (AMD EPYC), summing to 57 s.", "Our DFT code, r²SCAN single point, 6 runs (63 atoms, 1 k-point): from 26 s to 83 s (spin-polarised) on 4 vCPUs (Intel Xeon), summing to 4.7 min.", "Our DFT code, r²SCAN single point with band energies (7 atoms, 243 k-points, bands at 19 k-points): 11 s on 4 vCPUs (Intel Xeon).", "Its runs, timed or not, include those on the perfect crystal, and any on an element, but not those behind its hull of competing phases."]}}